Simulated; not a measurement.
{"formula": "CsBiSnTe3", "space_group": "P2_1/m", "property": "Mössbauer parameters", "of": {"nucleus": "119Sn"}, "method": {"name": "r²SCAN+rVV10", "program": "dft", "known_error": "In our tests its isomer shifts missed 27 measured ones by 0.12 mm/s on average, and its splittings were typically a quarter off, and too large for tin(II)."}, "notes": ["The parameters are for atoms at rest. Velocities are for the γ ray of 23.87 keV. The splitting has the sign of eQVzz, for the excited level's tabulated quadrupole moment Q of −132 mb (Stone, IAEA, INDC(NDS)-0833, 2021).", "The isomer shift is against CaSnO₃ or SnO₂, from the density at the nucleus by a straight line that is fitted to the measured shifts of 27 sites. How well it ranks similar crystals hasn't been tested.", "Spin–orbit coupling is left out, which can move the gradients at and beside Bi, Sn and Te. In our tests it moved some heavy elements' by next to nothing, and Bi's in Bi₂Se₃ by over half.", "The remaining notes are on the crystal's structure and ground state.", "The ground state's two gaps alone don't show whether spin–orbit coupling has inverted the bands.", "Without spin–orbit coupling, the gap in r²SCAN+rVV10 of a compound of Pb, Bi or Po can be far wider than the real one, as it is in PbTe and Bi₂Te₃.", "With spin–orbit coupling a gap in r²SCAN+rVV10 is usually too narrow, unless the bands are inverted, so it needn't be nearer the real one than the gap without."], "values": {"sites": {"Sn": {"isomer_shift_mm_per_s": 2.83, "quadrupole_splitting_mm_per_s": 0.85, "Vzz_1e21_V_per_m2": -10.2, "asymmetry": 0.15, "Vzz_axis": "at 39° to its shortest bond (to Te)"}}}, "structure": {"cell": {"a": 9.727, "b": 4.436, "c": 12.238, "beta": 111.62}, "sites": [["Cs", "2e", 0.2281, 0.25, 0.2774], ["Bi", "2e", 0.6298, 0.25, 0.1548], ["Sn", "2e", 0.1256, 0.25, 0.5516], ["Te", "2e", 0.1218, 0.25, 0.7835], ["Te", "2e", 0.6116, 0.25, 0.9011], ["Te", "2e", 0.6588, 0.25, 0.4256]], "relaxed_in": "r²SCAN+rVV10", "starting_structure": "a calculated one from the Alexandria database"}, "ground_state": {"method": "r²SCAN+rVV10", "program": "dft", "energy_above_hull_meV_per_atom": 0, "magnetic_order": "none"}, "notes_on_the_results": {"notes": ["By Löwdin's projections, Sn's valence shell holds 1.65 s and 2.19 p electrons, of which the p orbital along the axis of Vzz holds 0.80 electrons, and the two across it 0.70 each on average. These counts move charge from anions to cations, so they compare only between sites with like neighbours, and to about 0.03 electron. In our tests an imbalance of under 0.2 electron followed the gradient poorly. In a few test crystals an s electron was worth about +3.6 mm/s of shift, and a p electron −0.4."]}, "run_times": {"this_property": ["r²SCAN+rVV10 single point with electric field gradients (12 atoms, 72 k-points): 22 s on 16 vCPUs (Intel Xeon).", "r²SCAN+rVV10 single point (12 atoms, 72 k-points): 39 s on 16 vCPUs (Intel Xeon).", "Together these used 16 vCPU-minutes."]}}